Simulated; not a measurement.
{"formula": "Sc6Ge2SiS3", "space_group": "C2/m", "property": "orbital make-up of the electronic states", "method": {"name": "r²SCAN, with Löwdin's projections of the states", "program": "our DFT code", "known_error": "In our tests on 61 crystals, our DFT code and VASP agreed within 0.05 eV on a centre and 1 point on a share nine times in ten, but another choice of orbitals often changes a share by 10 to 60% of itself, and typically moves a centre by 0.1 eV, or by 0.3 for an early metal's d and 0.7 for a metal's p."}, "notes": ["Our DFT code projects the states on free atoms' orbitals, made orthogonal by Löwdin's method, and our own script averages over energy, so counts and shares are approximate.", "A shell's centre is the mean energy of the middle 80% of its filled states, over all its element's atoms, and its marks are the means around their 10% and 90% points. Its count includes its share of the bonds, so a formally empty shell has one too.", "Energies are from the Fermi level, and states are counted down to −17 eV. A shell may have gaps between its marks, so its centre is a mean and needn't be a level. Weight in a distant band can pull a mark far out, and the centre too.", "Densities of states are of both spins, and are converged to about 5%, except beside narrow peaks and in dips. Those at the Fermi level are averaged over about 0.1 eV, so beside a steep edge they take in its tail.", "The rest of the states lies in shells that aren't named, such as most elements' outer s, or in no orbital, as between the atoms. Most metals' empty p shells aren't projected on, so their neighbours' counts and shares take in part of that weight.", "The d shell of Sc is wide enough to take in part of the neighbours' states, so its weight in the filled states and at the Fermi level can be too high."], "structure": {"cell": {"a": 16.652, "b": 3.77, "c": 7.66, "beta": 104.53}, "sites": [["Sc", "4i", 0.1666, 0, 0.5831], ["Sc", "4i", 0.1659, 0, 0.0827], ["Sc", "4i", 0.4998, 0, 0.2485], ["Ge", "4i", 0.3334, 0, 0.6671], ["Si", "2a", 0, 0, 0], ["S", "2c", 0, 0, 0.5], ["S", "4i", 0.3333, 0, 0.1668]], "relaxed_in": "r²SCAN", "starting_structure": "a calculated one from the Alexandria database"}, "values": {"filled_shells": {"Sc 3d": {"electrons_per_atom": 1.8, "centre_eV": -2.51, "lower_mark_eV": null, "upper_mark_eV": -0.5}, "Ge 4s": {"electrons_per_atom": 1.4, "centre_eV": -8.26, "lower_mark_eV": -9.0, "upper_mark_eV": -6.5}, "Ge 4p": {"electrons_per_atom": 3.3, "centre_eV": -1.77, "lower_mark_eV": -3.8, "upper_mark_eV": -0.6}, "Si 3p": {"electrons_per_atom": 3.3, "centre_eV": -1.76, "lower_mark_eV": -3.7, "upper_mark_eV": -0.6}, "S 3p": {"electrons_per_atom": 4.8, "centre_eV": -4.69, "lower_mark_eV": -5.7, "upper_mark_eV": -3.4}}, "states_at_the_fermi_level_per_eV_per_atom": 0.22, "mean_states_per_eV_per_atom_in_ranges_from_the_fermi_level": {"−1.5 to 0 eV": 0.47, "−0.3 to 0 eV": 0.29, "0 to 0.3 eV": 0.19, "0 to 1.5 eV": 0.36}, "shares_at_the_fermi_level_percent": {"Sc 3d": 63, "Ge 4p": 20, "Si 3p": 10, "S 3p": 5, "the rest": 3}, "states_at_the_fermi_level_per_eV_per_atom_of_its_element": {"Sc 3d": 0.28, "Ge 4s": 0.001, "Ge 4p": 0.26, "Si 3p": 0.25, "S 3p": 0.044}}, "ground_state": {"method": "r²SCAN", "program": "our DFT code", "energy_above_hull_meV_per_atom": 53, "magnetic_order": "none"}, "notes_on_the_results": {"notes": ["Part of Sc 3d lies far down, among the s bands, which pull its lower mark down to −7.2 eV, so that isn't given as a value.", "Within 1.5 eV of the Fermi level the density of states, per eV and atom and averaged over about 0.1 eV, is highest (0.79) at the lower end of that range. Within 1.5 eV of the Fermi level it is lowest (0.18) at +0.20 eV."]}, "run_times": {"this_property": ["Our DFT code, r²SCAN single point with density of states (12 atoms, 500 k-points, 2,916-point k-mesh for the density of states): 80 s on 16 vCPUs (AMD EPYC)."]}}